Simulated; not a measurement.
{"formula": "LiLaBiH", "space_group": "P4/nmm", "property": "Bader charges", "method": {"name": "r²SCAN, with Bader's analysis of the density", "program": "our DFT code", "known_error": "In our tests on over 100 crystals, our DFT code's and VASP's mean charges of an element differed by 0.01 e in the median, and by about 0.3 e at most, in perchlorates, where our DFT code's match a calculation with all the electrons."}, "notes": ["A Bader charge is not an oxidation state: in a salt it's usually smaller, and in an alloy it also counts how the atoms share the space.", "Our own script averages the atoms' charges, and gives any maximum of the density on a bond between two like atoms of a non-metal or metalloid to those atoms.", "The values leave out spin–orbit coupling.", "The remaining notes are on the crystal's structure and ground state.", "The ground state's two gaps alone don't show whether spin–orbit coupling has inverted the bands.", "Without spin–orbit coupling, the gap in r²SCAN of a compound of Pb, Bi or Po can be far wider than the real one, as it is in PbTe and Bi₂Te₃.", "With spin–orbit coupling a gap in r²SCAN is usually too narrow, unless the bands are inverted, so it needn't be nearer the real one than the gap without."], "values": {"mean_charges_e": {"Li": 0.86, "La": 1.62, "Bi": -1.8, "H": -0.68}, "mean_basin_volumes_Å3": {"Li": 4.0, "La": 23.1, "Bi": 48.6, "H": 8.7}}, "structure": {"origin_choice": 2, "cell": {"a": 4.439, "c": 8.567}, "sites": [["Li", "2a", 0.75, 0.25, 0], ["La", "2c", 0.25, 0.25, 0.3679], ["Bi", "2c", 0.25, 0.25, 0.7889], ["H", "2b", 0.75, 0.25, 0.5]], "relaxed_in": "r²SCAN", "starting_structure": "a calculated one from the Alexandria database"}, "ground_state": {"method": "r²SCAN", "program": "our DFT code", "energy_above_hull_meV_per_atom": 0, "magnetic_order": "none"}, "run_times": {"this_property": ["Our DFT code, r²SCAN single point with Bader charges (8 atoms, 216 k-points): 10 s on 4 vCPUs (Intel Xeon)."]}}